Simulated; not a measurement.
{"formula": "W2MnNi9", "space_group": "P4/mmm", "property": "magnetocrystalline anisotropy and orbital moments", "method": {"name": "r²SCAN with spin–orbit coupling, in the projected form, by second variation, summed by tetrahedra", "program": "dft", "known_error": "On 20 ferromagnetic metals in our tests, given their measured structures and orders, it had the measured easy direction for 16 and the anisotropy constant within a factor of two for 10, but another order can reverse its sign. r²SCAN has no unique form for spins that can tilt. On 60 random magnets with small cells, in the DFT code but with smearing, older PAW data and coarser k-meshes, the spin–orbit part in its multicollinear form, which we trust less, differed from the projected form's by a median of 21%, and had the other sign for 6. In the projected form, second variation came within 10% of self-consistent runs for 56 of the 58 of those that had both."}, "notes": ["The anisotropy field is 2K/M, the magnetic hardness is √(K/μ₀M²), and the bound on the energy product is for a coercivity as large as that field.", "With so heavy an element, second variation can be a third off a self-consistent result.", "The anisotropy is for 0 K, and includes the dipolar energy. We haven't tested the orbital moments against measurements.", "An element's sites are numbered as they come in the structure.", "The remaining notes are on the crystal's structure and ground state.", "r²SCAN can give a metal moments that are too large, or that the real one lacks, and can choose the wrong order."], "values": {"anisotropy_constant_MJ_per_m3": 0.61, "anisotropy_energy_meV_per_magnetic_atom": 0.26, "easy_axis": "c", "direction_is_clear_of_the_k_point_error": true, "anisotropy_field_T": 2.6, "magnetic_hardness_parameter": 1.49, "bound_on_the_energy_product_kJ_per_m3": 69, "spin_magnetisation_T": 0.59, "orbital_moments_μB": {"spins along c": {"W": -0.106, "Mn": 0.018, "Ni1": 0.023, "Ni2": -0.003, "Ni3": 0.017, "Ni4": 0.018}, "spins along a": {"W": -0.089, "Mn": 0.016, "Ni1": 0.021, "Ni2": 0.011, "Ni3": 0.0, "Ni4": 0.028}}}, "structure": {"cell": {"a": 3.584, "c": 10.798}, "sites": [["W", "2g", 0, 0, 0.3271], ["Mn", "1a", 0, 0, 0], ["Ni", "1c", 0.5, 0.5, 0], ["Ni", "2e", 0, 0.5, 0.5], ["Ni", "2h", 0.5, 0.5, 0.3356], ["Ni", "4i", 0, 0.5, 0.1683]], "relaxed_in": "r²SCAN", "starting_structure": "a calculated one from the Alexandria database"}, "ground_state": {"method": "r²SCAN", "program": "dft", "energy_above_hull_meV_per_atom": 96, "magnetic_order": "ferromagnetic"}, "notes_on_the_results": {"notes": ["Spin–orbit coupling is added to the collinear state by second variation. In r²SCAN the spin moments within atomic spheres are W 0.30, Mn 3.81, Ni1 0.57, Ni2 0.21, Ni3 0.10, Ni4 0.30 μB. The magnetic atoms are taken to be those of Mn and Ni1.", "The easy axis is c. Spins at right angles to it, along a, cost 0.263 meV per magnetic atom more, so K = 0.61 MJ/m³, to within about 0.29 from the k-points and how they are summed. Within the plane, a is easier than [110] by 0.159 meV per magnetic atom.", "In meV per magnetic atom, the energy along a less that along c is made of +0.058 from spin–orbit coupling in second variation with smearing, +0.252 from removing the smearing and −0.047 from the dipolar fields between the atoms (without a sample's shape). Half the change in each element's spin–orbit energy is W +0.161, Mn +0.025, Ni −0.018. That splits what two elements cause together equally between them, and would add up to the first part if second order were exact. Here the shares add up to +0.167, which is far from it, so they are at best a rough guide to which element causes the anisotropy.", "Orbital moments are means over a site's atoms, projected on orthogonalised (Löwdin) atomic orbitals, in second variation, and positive where parallel to the atom's spin.", "The dipolar part is summed over the spin density of the run without spin–orbit coupling. It leaves out each atom's field on itself, taking an atom to be all the points that lie nearest to it. With touching spheres as the atoms, it would be −0.046 meV per magnetic atom, in place of −0.047.", "In its projected form, r²SCAN sees the spin density only along the direction that is being tested, so a tilt of the spins away from that direction has no exchange field.", "By the DFT code's own check, second variation's spin–orbit part may be off even in sign, through terms of higher order in the coupling or too coarse a k-mesh.", "The finest k-mesh has 7,776 points. The directions' energies are summed on it by tetrahedra, which have no smearing but converge more slowly with the k-mesh. The density, the spin and orbital moments and the elements' shares have a Gaussian smearing of 0.1 eV. The PAW data and the cutoff, of 528 eV, are the defaults of the DFT code."]}, "run_times": {"this_property": ["r²SCAN single point (12 atoms, 288 k-points, spin-polarised): 53 s on 4 vCPUs (Intel Xeon).", "NumPy and SciPy, dipolar sum over the spin density: 11 s on 4 vCPUs (Intel Xeon).", "r²SCAN single point with force-theorem magnetic anisotropy, continued from the converged state, 2 runs (12 atoms, 288 k-points, spin-polarised): 8.5 min (2,304-point k-mesh for the non-self-consistent bands) and 23 min (7,776-point k-mesh for the non-self-consistent bands) on 4 vCPUs (Intel Xeon).", "Together these used 2.2 vCPU-hours."]}}